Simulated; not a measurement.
{"formula": "HfTi2Ni", "space_group": "P4/mmm", "property": "relaxed structure and formation energy", "method": {"name": "r²SCAN", "program": "dft", "known_error": "On alloys and other crystals with few anions or none in our tests, it missed measured formation enthalpies by 0.05 eV per atom and volumes by 1.5% on average. Its competing phases and elements may have used any of our builds. Put on one zero, their energies agreed within 0.13 meV per atom in nine of ten, but about one magnetic run in fifty ended in another state."}, "notes": ["A learned potential took the relaxation's first steps, and DFT finished it. No distortion of lower symmetry was looked for, except any that an order of spins or orbitals brings, so the crystal may be unstable against one.", "The values with spin–orbit coupling rest on a further run, with no atom moved. All the others leave it out.", "The hull is built from a list of measured and predicted phases of these elements, in the same method. Most of those were relaxed by a learned potential and then loosely by DFT, which in a few left the potential's cell as it was.", "In our tests the cohesive energies of 22 transition metals missed by 0.4 eV per atom on average, and a compound carries its elements' errors in proportion.", "The states at the Fermi level are averaged over about 0.1 eV.", "The formation energy is relative to hcp Hf, ω-Ti (lower in r²SCAN than its usual form) and ferromagnetic fcc Ni.", "Our list of phases has no other structure of this formula, so none was compared."], "structure": {"cell": {"a": 3.047, "c": 7.035}, "sites": [["Hf", "1a", 0, 0, 0], ["Ti", "2h", 0.5, 0.5, 0.2899], ["Ni", "1b", 0, 0, 0.5]], "relaxed_in": "r²SCAN", "before_relaxation": {"source": "a calculated one from the Alexandria database", "space_group": "P4/mmm", "cell": {"a": 3.059, "c": 7.073}, "sites": [["Hf", "1a", 0, 0, 0], ["Ti", "2h", 0.5, 0.5, 0.2889], ["Ni", "1b", 0, 0, 0.5]]}}, "values": {"formation_energy_eV_per_atom": -0.149, "energy_above_hull_meV_per_atom": 101, "cohesive_energy_eV_per_atom": 5.24, "band_gap_eV": 0.0, "states_at_fermi_level_per_eV_per_atom": 0.95, "unenhanced_sommerfeld_coefficient_mJ_per_K2_per_mol_of_atoms": 2.23, "density_g_per_cm3": 8.46, "volume_Å3_per_atom": 16.33, "magnetic_order": "none", "formation_energy_with_spin_orbit_eV_per_atom": -0.154, "band_gap_with_spin_orbit_eV": 0.0, "states_at_fermi_level_with_spin_orbit_per_eV_per_atom": 0.97, "dimensions_of_bonding": 3, "is_polar": false, "nearest_neighbours_Å": {"Ti–Ni": 2.61, "Hf–Ti": 2.97}, "neighbours": {"Hf": "8 Ti at 2.97 Å and 4 Hf at 3.05 Å [cuboctahedron]", "Ti": "4 Ni at 2.61 Å, 5 Ti (1 at 2.96 and 4 at 3.05 Å) and 4 Hf at 2.97 Å", "Ni": "8 Ti at 2.61 Å and 4 Ni at 3.05 Å"}, "shortest_distances_of_other_pairs_Å": {"Hf–Ni": 3.52}, "lowest_mixture_of_other_formulas": [{"formula": "HfNi", "space_group": "Cmcm", "share_of_atoms": 0.5, "formation_energy_eV_per_atom": -0.5, "structure_is_from": "the Materials Project"}, {"formula": "Ti", "share_of_atoms": 0.5}], "energy_above_that_mixture_meV_per_atom": 101}, "notes_on_the_results": {"notes": ["No lower state came from starting with parallel or opposed spins. The first, coarse run had moments, which died in the relaxation."]}, "run_times": {"relaxation_and_ground_state": ["The learned potential PET-OMat, first guess at the structure, which DFT may not use (4 atoms): 11 s on 4 vCPUs (Intel Xeon).", "r²SCAN single point, 17 runs: from 7 s (4 atoms, 486 k-points, light settings) to 27 s (8 atoms, 256 k-points, spin-polarised, light settings) on 4 vCPUs (Intel Xeon), summing to 4.3 min.", "r²SCAN relaxation, 2 runs (4 atoms, 576 k-points, spin-polarised): 19 s (4 steps) and 25 s (5 steps) on 4 vCPUs (Intel Xeon).", "r²SCAN relaxation (4 atoms, 3,240 k-points, 5 steps): 20 s on 16 vCPUs (Intel Xeon).", "r²SCAN single point with band energies (4 atoms, 648 k-points, bands at 288 k-points): 11 s on 4 vCPUs (Intel Xeon).", "r²SCAN single point with density of states (4 atoms, 2,250 k-points): 18 s on 4 vCPUs (Intel Xeon).", "r²SCAN+SOC single point with density of states (4 atoms, 2,250 k-points): 18 s on 16 vCPUs (Intel Xeon).", "Together these used 33 vCPU-minutes."]}}